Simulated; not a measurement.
{"formula": "Y7Mg", "space_group": "Fm-3m", "property": "plasma frequency and Fermi velocity", "method": {"name": "r²SCAN", "program": "The DFT code and BoltzTraP2 26.3.1", "known_error": "In our tests on 28 metals, its plasma frequencies missed the measured ones by 13% in the median and were mostly too high, most of all in the magnets Fe and FeSn, at 1.7 and 2.6 times the measured."}, "notes": ["BoltzTraP2 interpolated the bands from 511 irreducible k-points. The sums over the Fermi surface are at 300 K, without spin–orbit coupling. The plasma frequency is Drude's, unscreened. All electrons are taken to have one mean free path λ, which isn't calculated. Correlations that make electrons heavier are left out."], "structure": {"cell": {"a": 10.085}, "sites": [["Y", "4a", 0, 0, 0], ["Y", "24d", 0, 0.25, 0.25], ["Mg", "4b", 0.5, 0.5, 0.5]], "relaxed_in": "r²SCAN", "starting_structure": "a calculated one from the Alexandria database"}, "values": {"plasma_frequency_eV": 2.32, "rms_fermi_velocity_1e5_m_per_s": 2.1, "resistivity_times_mean_free_path_1e-16_ohm_m2": 21.4}, "ground_state": {"method": "r²SCAN", "program": "dft", "energy_above_hull_meV_per_atom": 102, "magnetic_order": "none"}, "notes_on_the_results": {"notes": ["On their own k-mesh, these sums have 1.49 states per eV and atom at the Fermi level."]}, "run_times": {"this_property": ["r²SCAN single point with band energies, 3 runs (8 atoms, 6×6×6 k-mesh): from 10 s (bands at 20 k-points) to 20 s (bands at 84 k-points) on 4 vCPUs (AMD EPYC), summing to 41 s.", "r²SCAN single point with band energies, 6 runs (8 atoms, 6×6×6 k-mesh): from 9 s (bands at 320 k-points) to 12 s (bands at 511 k-points) on 16 vCPUs (AMD EPYC), summing to 64 s.", "BoltzTraP2, band interpolation and Boltzmann transport, 5 runs (8 atoms, 10 bands): from 3 s (84 irreducible k-points) to 8 s (511 irreducible k-points) on 4 vCPUs, summing to 23 s.", "Together these used 21 vCPU-minutes."]}}